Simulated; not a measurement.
{"formula": "GeNb2O6", "space_group": "R3m", "property": "lattice thermal conductivity", "of": {"temperature_K": 600}, "method": {"name": "the phonons' Boltzmann equation with three-phonon, four-phonon and isotope scattering, and wave-like tunnelling between branches, on forces from r²SCAN", "program": "The DFT code, phono3py 4.13 and FourPhonon 1.3, with our own scripts for the force constants", "known_error": "In our tests near 300 K, some in PBEsol, crystals that were too anharmonic for this method or had imaginary modes came out at 0.3 to 4 times the measured value."}, "notes": ["The crystal is taken as perfectly ordered, and any mixing of its elements on one kind of site, as in a solid solution, would usually lower the conductivity, and greatly if their masses differ widely.", "An element's sites are numbered in the order in which the structure lists them.", "Wavevectors q are in the reciprocal axes of the conventional cell.", "The remaining notes are on the crystal's structure and ground state.", "The gap in r²SCAN is typically 20 to 30% too narrow, by our tests."], "caution": "Some of these results are doubtful; see the notes after them.", "structure": {"cell": {"a": 10.513, "c": 11.497}, "sites": [["Ge", "3a", 0, 0, 0], ["Ge", "3a", 0, 0, 0.2375], ["Ge", "3a", 0, 0, 0.5761], ["Nb", "18c", 0.0156, 0.3389, 0.1217], ["O", "9b", 0.0839, 0.9161, 0.1143], ["O", "9b", 0.155, 0.845, 0.7712], ["O", "9b", 0.1826, 0.8174, 0.4978], ["O", "9b", 0.2366, 0.7634, 0.1602], ["O", "18c", 0.0503, 0.3803, 0.9675]], "relaxed_in": "r²SCAN", "starting_structure": "a guess, made by putting other elements into another crystal's structure, and relaxing or resizing it with learned potentials"}, "values": {"conductivity_W_per_m_K": null}, "ground_state": {"method": "r²SCAN", "program": "dft", "energy_above_hull_meV_per_atom": 75, "magnetic_order": "none"}, "notes_on_the_results": {"notes": ["The conductivity isn't settled, since at 600 K the calculated widths of its phonons are on average 12.8% of their frequencies, and we trust this perturbation theory only up to 8%. The fitted force constants give no imaginary phonon.", "The solution itself came to 1.50 W/(m K), as a mean over directions. That and the figures below may be far off, and count as no values. In our tests, crystals that were too anharmonic mostly came out at 0.4 to 0.9 times their measured conductivities, but CuI at 4 times. The force constants were fitted to the forces in 52 randomly displaced supercells, with Born charges found by perturbation theory with r²SCAN.", "By direction, the solution came to 1.54 W/(m K) in the plane of a and b, and 1.40 along c.", "The heat capacity is 2.83 MJ/(m³ K). In displacements as large as classical thermal motion's, the cubic forces are 21% of the harmonic ones. The strongest bonds set that figure, which says little of a loosely held atom. Over all the modes, most of which carry little heat, the phonons' widths are on average 12.8% of their frequencies. Four-phonon collisions make 25% of the scattering of those that carry the heat.", "Half of the heat is carried by phonons below 47 cm⁻¹, and nine tenths below 311, in a spectrum that reaches 957. Half is carried by free paths of over 7.3 nm, in modes that hold 0.35% of the heat capacity. Half is carried by phonons that are faster than 2.8 km/s, and half by those that live longer than 1.7 ps. These medians follow whichever modes still carry the heat, so more scattering can raise them.", "By frequency, in steps of 100 cm⁻¹ from zero, the shares of the heat are 78, 9, 3, 1, 1, 1 and 4%, with 3% above 700. By branch, counted from the lowest at each wavevector, the first 6 carry 31, 22, 17, 0, 1 and 2%, and the other 75 together 27%.", "These are the 8 modes with the largest shares of the heat on this mesh of 225 wavevectors, each with its number of equivalent wavevectors, its frequency, speed and lifetime, and their joint share: branch 1 at q = (1/5, 0, 0), ×6, 21 cm⁻¹, 2.8 km/s, 27 ps, 16.2%; branch 3 at q = (1/5, 0, 0), ×6, 43 cm⁻¹, 5.6 km/s, 3.3 ps, 8.2%; branch 2 at q = (1/5, 0, 0), ×6, 22 cm⁻¹, 2.8 km/s, 6.8 ps, 4.3%; branch 2 at q = (0, 1/5, 1/3), ×6, 47 cm⁻¹, 4.3 km/s, 2.0 ps, 3.5%; branch 3 at q = (0, 1/5, 1/3), ×6, 60 cm⁻¹, 4.8 km/s, 1.6 ps, 3.4%; branch 2 at q = (1/5, 1/5, 1/3), ×12, 61 cm⁻¹, 3.9 km/s, 1.4 ps, 2.9%; branch 2 at q = (1/5, 0, 1/3), ×6, 47 cm⁻¹, 4.2 km/s, 1.7 ps, 2.7%; branch 3 at q = (1/5, 0, 1/3), ×6, 60 cm⁻¹, 4.7 km/s, 1.3 ps, 2.6%. The modes nearest Γ also stand for the longer waves that the mesh misses, so their shares, and those of the lowest frequencies, depend on the mesh. The four-phonon rates are sampled at random, so the lifetime and share of a mode that is scattered mostly that way can be far off.", "It would be 14% higher without four-phonon scattering, the same with one isotope of each element, and the same by relaxation times. Tunnelling between modes gives 61% of it, or 0.92 W/(m K), which is left out of the shares of the heat above. Our own correction for the longest sound waves, which phono3py's mesh samples poorly, gives 7% of the conductivity. In grains of 100 nm, whose walls scatter every phonon, it is 1.41 W/(m K), or 94% as much. That includes 0.92 W/(m K) of tunnelling, which was calculated again with the walls' scattering added to the modes' widths. Of the heat in those grains, tunnelling aside, half is carried below 60 cm⁻¹ and nine tenths below 441, and the lowest three branches carry 65%. With tunnelling, the conductivity within such a grain is 1.44 W/(m K) along a, 1.44 along b and 1.36 along c. Tunnelling isn't calculated again for the mean values without four-phonon scattering and with one isotope of each element, but is held at 0.92 W/(m K).", "By the fitted force constants, the lowest optical mode at Γ is 70 cm⁻¹, moving the atoms mostly perpendicular to c, with 96% of its kinetic energy on Ge (70% on Ge2 and 26% on Ge1); and the lowest mode of the waves that double the cell, at q = (1/2, 0, 1/2), is 51 cm⁻¹, moving the atoms mostly perpendicular to c, with 56% of its kinetic energy on Nb, 22% on Ge (17% on Ge2) and 21% on O. A mode can be low because its atoms are heavy, so these shares needn't show which atom is held most loosely.", "At 600 K its phonons are strongly damped. Heat then also shifts their frequencies, which is left out, and can change the value by a third or more.", "A separate calculation of its harmonic spectrum, by frozen waves, found no imaginary mode at its own wavevectors.", "The remaining notes are on the crystal's structure and ground state.", "Another structure of this formula, one built by analogy with a form of SnNb₂O₆, in space group Cc, lies 57 meV per atom below the crystal."]}, "run_times": {"this_property": ["Drawing of randomly displaced supercells: 3 s on 4 vCPUs (Intel Xeon).", "r²SCAN single point, 56 runs: from 9 s (81 atoms, 4 k-points) to 77 s (135 atoms, 2×2×2 k-mesh) on 16 vCPUs, summing to 17 min.", "r²SCAN DFPT permittivity and Born charges with their ground state (27 atoms, 54 k-points, further k-points of its own for the field's response): 43 s on 16 vCPUs (Intel Xeon).", "phono3py and FourPhonon, phonon Boltzmann transport with three-phonon scattering and randomly sampled four-phonon processes, after a fit of force constants to given forces (27 atoms, 225 three-phonon q-points): 4.5 min on 16 vCPUs (Intel Xeon).", "Together these used 6.0 vCPU-hours."]}}